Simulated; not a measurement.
{"formula": "Zr4IrBi2", "space_group": "I4/mcm", "property": "optical response and colour of a metal", "method": {"name": "r²SCAN", "program": "dft", "known_error": "In our tests on 21 metals, its reflectance near 633 nm missed the measured one by 4 percentage points in the median, but by 19 to 28 in copper, TiN and AuAl₂, and in an earlier test by 38 in VN."}, "notes": ["The spectrum is that of independent particles, without local fields or spin–orbit coupling. The free electrons' damping isn't calculated, but taken as 0.1 eV. The transitions between bands are smeared by 0.1 eV, and their lifetimes, which would smooth peaks and dips, are left out.", "A reflectance is a flat surface's at normal incidence, and the colour is that of its mirror reflection in daylight. They and ε are means over polarisations. The film is free-standing and has that mean ε, and the sunlight is AM1.5G. The sphere is far smaller than the wavelength, and a value for a range is a mean over photon energy. The dip is the lowest clear local minimum from 390 to 750 nm, and its place is only rough.", "The lowest plasmon is taken as the first energy at which ε₁ rises through zero with an ε₂ under 2, or under 5 if that zero is sharp. The strongest peak of energy loss can lie far higher. Over 8 eV ε₁ often grazes zero, so the plasmon can be many eV wide, and another zero could have counted. Its energy hasn't been tested against measurement."], "values": {"unscreened_plasma_energy_of_free_electrons_eV": 2.07, "least_unscreened_plasma_energy_over_polarisations_eV": 1.52, "polarisation_of_plasmon_and_onset": "along c", "lowest_plasmon_eV": 15.43, "interband_onset_eV": null, "reflectance_percent": {"450 nm": 41, "550 nm": 47, "633 nm": 50, "650 nm": 49}, "permittivity_at_633_nm": {"ε1": 6.4, "ε2": 20}, "dip_in_reflectance": {"wavelength_nm": 440, "reflectance_percent": 40}, "interband_ε2": {"0.5 eV": 36, "0.75 eV": 36, "1 eV": 26, "1.25 eV": 26, "1.5 eV": 24, "2 eV": 20, "3 eV": 14, "5 eV": 14}, "colour_CIELAB": {"L*": 75, "a*": 0, "b*": 7, "C*": 7}, "sunlight_absorbed_by_an_opaque_piece_percent": 49, "daylight_through_a_10_nm_film_percent": 26, "width_of_hyperbolic_range_eV": 0.0, "absorption_of_a_small_sphere_in_water_um2_per_um3": {"400 to 700 nm": 13, "700 to 1350 nm": 4.7}, "mean_interband_ε2_from_800_to_2500_nm": 29}, "structure": {"cell": {"a": 11.212, "c": 5.363}, "sites": [["Zr", "16k", 0.0837, 0.2022, 0], ["Ir", "4a", 0, 0, 0.25], ["Bi", "8h", 0.1419, 0.6419, 0]], "relaxed_in": "r²SCAN", "starting_structure": "a guess, made by putting other elements into a structure that a learned potential had relaxed, and scaling its cell"}, "ground_state": {"method": "r²SCAN", "program": "dft", "energy_above_hull_meV_per_atom": 0, "magnetic_order": "none"}, "notes_on_the_results": {"notes": ["The free electrons' plasma energy is 2.07 eV (1.5 across c and 2.9 along c). The plasmon is given for light polarised along c, where the crystal conducts best. That polarisation's ε₁ first rises through zero at 0.34 eV, but with an ε₂ of 72 that is too damped to count as a plasmon. The lowest zero that is sharp, or has little loss, is the plasmon at 15.43 eV.", "Up to 8 eV, the mean ε₂ of the transitions between bands has a local peak of 17 at 3.9 eV. For light polarised along c, the ε₂ of the transitions between bands is already over 1 at 0.3 eV, the lowest energy that is looked at, so no onset is given. A clear window, in which it stays under 1 just above the plasmon, is looked for only where the plasmon lies under 5 eV.", "At 633 nm, depending on the polarisation, it reflects 52% across c and 45% along c, a contrast of 6 points by the unrounded values.", "The absorption of a small sphere of it in water has no strong, clear peak between 0.5 and 5 eV, but rises to 38 μm² per μm³ by 5 eV. The sphere's plasmon needs ε₁ near −3.5 and a small ε₂.", "From 0.65 eV to 0.93 eV, ε₁ is negative for one polarisation and positive for another. But to count as hyperbolic it has to be larger in size than ε₂ in both, and no such range is 0.05 eV wide. Within that stretch it comes nearest at 0.84 eV, where ε is 21 + 29i across c and −9.5 + 32i along c."]}, "run_times": {"this_property": ["r²SCAN single point with independent-particle optics (14 atoms, 180 k-points, 90-point k-mesh for the optics, 241 bands, k·p interpolation between the k-points): 2.9 min on 4 vCPUs (AMD EPYC)."]}}